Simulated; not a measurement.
{"formula": "BaF2", "space_group": "Fm-3m", "property": "a first look at the mean thermal expansion and, from orthorhombic up, each axis's", "method": {"name": "quasi-harmonic phonons in a learned potential, starting from the crystal as relaxed in r²SCAN", "program": "the learned potential PET-OMAD", "settings": {"potential": "PET-OMAD"}, "run_in": "PET-OMAD", "by_quantity": ["bulk modulus: PET-OMAD, Reuss's bound at 300 K, on a structure that the potential relaxed and DFT didn't", "Grüneisen parameter, linear thermal expansion: PET-OMAD, quasi-harmonic to first order, on a structure that the potential relaxed and DFT didn't, at 300 K", "heat capacity: PET-OMAD, quasi-harmonic to first order, at constant pressure, on a structure that the potential relaxed and DFT didn't, at 300 K"], "in_general": "The potential, not DFT, relaxes the crystal, whose phonons are calculated with it pulled and pushed. Grüneisen's relation gives the expansion, at the volume of 0 K. A potential's phonons can change erratically with strain. Which axis expands most is often wrong. The potential gives the forces and stresses. Our own scripts relax the crystal and take its compliance and force constants by finite differences, phonopy interpolates those, and the scripts sum over the modes.", "caveats": ["This first-order formula was chosen here over the full quasi-harmonic one because it matched measured expansions better, and this crystal may have been among those compared."]}, "structure": {"cell": {"a": 6.195}, "sites": [["Ba", "4a", 0, 0, 0], ["F", "8c", 0.25, 0.25, 0.25]], "relaxed_in": "r²SCAN", "starting_structure": "a measured one from the Crystallography Open Database"}, "values": {"mean_linear_thermal_expansion_at_300_K_by_a_learned_potential_in_10⁻⁶/K": 21.8, "mean_linear_thermal_expansion_from_300_to_1000_K_by_a_learned_potential_in_10⁻⁶/K": null, "mean_Grüneisen_parameter_at_300_K_by_a_learned_potential": 1.82, "thermal_pressure_coefficient_at_300_K_by_a_learned_potential_in_MPa/K": 3.61, "Reuss_bulk_modulus_at_300_K_by_a_learned_potential_in_GPa": "50.4 (and 58.5 at 0 K without vibrations)", "heat_capacity_at_constant_pressure_at_300_K_by_a_learned_potential_in_J/(K·mol_of_atoms)": 24.2, "thermal_expansion_along_a_at_300_K_by_a_learned_potential_in_10⁻⁶/K": 21.8, "thermal_expansion_along_b_at_300_K_by_a_learned_potential_in_10⁻⁶/K": 21.8, "thermal_expansion_along_c_at_300_K_by_a_learned_potential_in_10⁻⁶/K": 21.8}, "notes_on_the_results": {"notes": ["Thermal expansion, quasi-harmonic to first order, in the learned potential PET-OMAD, which learned PBEsol. The potential itself relaxed the crystal, to 19.44 Å³ per atom, and every value here is for that structure, which DFT didn't relax. The phonons are on a dense mesh, with the crystal pulled and pushed a little. It leaves out electrons, spins, defects, melting and other changes of phase, and any anharmonicity beyond the modes' shift with strain.", "At 300 K the mean linear coefficient is 21.8 × 10⁻⁶/K. The mean coefficient is 13.8 at 100 K, 20.1 at 200 K, 22.4 at 400 K, 22.8 at 500 K and 23.0 at 700 K. By 1000 K its mean length has changed by over 1.7%, beyond which this first-order theory isn't trusted. At face value, and if the crystal stays solid, it gives an average of 22.8 from 300 to 1000 K, which isn't counted as a result. The modes and the stiffness are kept as at 0 K, so a real crystal's coefficient usually rises further when hot.", "At 300 K the coefficient is the mean Grüneisen parameter, 1.82, times the heat capacity, 1.98 J/(K cm³), over three times the bulk modulus, 55.2 GPa by Reuss's bound, all at the volume that zero-point motion gives at 0 K. The first two multiply to the thermal pressure coefficient, by which the pressure rises at fixed volume: 3.61 MPa/K.", "The lowest third of the modes, at 88 cm⁻¹ on average and with 90% of their kinetic energy on Ba, have a Grüneisen parameter of 1.15, and add 4.8 × 10⁻⁶/K to the mean coefficient. For the middle third (178 cm⁻¹, 93% on F) those are 2.67 and 10.7, and for the highest (247 cm⁻¹, 97% on F) 1.67 and 6.3.", "Zero-point motion changes the static crystal's volume by +0.89%, and warming to 300 K by a further +1.34%. That takes the bulk modulus from the static crystal's 58.5 GPa to 50.4. The heat capacity at 300 K is 23.4 J/(K·mol of atoms) at constant volume, and 24.2 at constant pressure."]}, "run_times": {"this_calculation": ["The learned potential PET-OMAD, relaxation (3 atoms): 11 s on 4 vCPUs (AMD EPYC).", "The learned potential PET-OMAD, relaxation, and quasi-harmonic phonons in supercells (3-atom unit cell): 30 s on 4 vCPUs (AMD EPYC).", "Together these used 2.7 vCPU-minutes."]}}